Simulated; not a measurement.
{"formula": "FrCoCl3", "space_group": "P6_3/mmc", "property": "relaxed structure and formation energy", "method": {"name": "r²SCAN+U+rVV10 (U = 2.3 eV on Co)", "program": "dft", "known_error": "On oxides and halides with a U in our tests, it missed measured formation enthalpies by 0.03 eV per atom and volumes by 2% on average."}, "notes": ["DFT took every step of the relaxation. No distortion of lower symmetry was looked for, except any that an order of spins or orbitals brings, so the crystal may be unstable against one.", "The values with spin–orbit coupling rest on a further run, with no atom moved and the spins started along c. All the others leave it out.", "The hull is built from a list of measured and predicted phases of these elements, in the same method. Most of those were relaxed by a learned potential and then loosely by DFT, which in a few left the potential's cell as it was.", "The energies of the metals with a U, and of O₂, F₂ and Cl₂, each have a shift that is fitted to measured formation enthalpies.", "The formation energy is relative to bcc Fr (a calculated form, as the solid has never been made), Co's fitted energy and Cl₂'s fitted energy.", "Nearly all the compounds of Fr from which the hull is built are copies of like elements' compounds, so a missing competing phase is likelier than usual.", "Francium has no stable isotope, so this crystal is radioactive.", "In our tests on five chlorides and bromides, the gap in r²SCAN with a U was up to 1.5 eV too narrow.", "r²SCAN+U+rVV10 can choose the wrong magnetic order, or give one to a crystal that really has none."], "caution": "Some of these results are doubtful; see the notes after them.", "values": {"formation_energy_eV_per_atom": -1.59, "energy_above_hull_meV_per_atom": 0, "band_gap_eV": 3.03, "gap_is_direct": false, "least_direct_gap_eV": 3.08, "density_g_per_cm3": 4.72, "volume_Å3_per_atom": 27.31, "magnetic_order": "antiferromagnetic", "kind_of_order_is_decided_in_this_method": true, "net_moment_μB_per_formula_unit": 0.0, "formation_energy_with_spin_orbit_eV_per_atom": -1.589, "band_gap_with_spin_orbit_eV": 3.02, "dimensions_of_bonding": 3, "is_polar": false, "nearest_neighbours_Å": {"Co–Cl": 2.46, "Fr–Cl": 3.64}, "neighbours": {"Fr": "12 Cl (6 at 3.64 and 6 at 3.73 Å) [FrCl₁₂ anticuboctahedron]", "Co": "6 Cl at 2.46 Å [CoCl₆ octahedron, angles 87 to 93°]", "Cl": "2 Co at 2.46 Å (75° apart) and 4 Fr (2 at 3.64 and 2 at 3.73 Å)"}, "shortest_distances_of_other_pairs_Å": {"Co–Co": 2.98}, "lowest_mixture_of_other_formulas": [{"formula": "Fr2CoCl4", "space_group": "Pnma", "share_of_atoms": 0.6, "formation_energy_eV_per_atom": -1.782, "structure_is_by_analogy": true}, {"formula": "FrCo4Cl9", "space_group": "I4_1/a", "share_of_atoms": 0.4, "formation_energy_eV_per_atom": -1.242, "structure_is_by_analogy": true}], "energy_above_that_mixture_meV_per_atom": -24}, "structure": {"cell": {"a": 7.268, "c": 5.97}, "sites": [["Fr", "2c", "1/3", "2/3", 0.25], ["Co", "2a", 0, 0, 0], ["Cl", "6h", 0.8448, 0.6896, 0.25]], "relaxed_in": "r²SCAN+U+rVV10 (U = 2.3 eV on Co)", "before_relaxation": {"source": "a guess, made by putting other elements into another crystal's structure, with its cell estimated from like compounds, by learned potentials and a fit to DFT's volumes", "space_group": "P6_3/mmc", "cell": {"a": 7.365, "c": 6.016}, "sites": [["Fr", "2c", "1/3", "2/3", 0.25], ["Co", "2a", 0, 0, 0], ["Cl", "6h", 0.8458, 0.6916, 0.25]]}}, "notes_on_the_results": {"notes": ["Through its 6 Cl, Co shares faces with 2 Co. That count leaves out Fr.", "Another structure of this formula, one built by analogy with a form of CsMnCl₃, in space group R-3m, lies 5 meV per atom above the crystal, which counts as a tie, and its volume is about 3% smaller.", "The relaxed crystal is itself among the listed phases, one built by analogy with a form of CsCoCl₃.", "Occupations of the d shells' natural orbitals, out of 1 for each spin, with U = 2.3 eV on Co: Co, majority 1.00 × 5 and minority 1.00 × 2, 0.13 × 2, 0.04.", "The electrons with a U may settle in several states, and this is the lowest that a search found in this cell.", "The band gap is indirect, from M to A. The least direct gap lies at M."]}, "run_times": {"relaxation_and_ground_state": ["r²SCAN+U+rVV10 single point, 10 runs: from 25 s (10 atoms, 36 k-points, spin-polarised, light settings) to 86 s (10 atoms, 36 k-points, spin-polarised) on 4 vCPUs (Intel Xeon), summing to 8.2 min.", "r²SCAN+U+rVV10 single point, 4 runs (spin-polarised): from 12 s to 26 s (both of those: 20 atoms, 32 k-points, light settings) on 16 vCPUs, summing to 80 s.", "r²SCAN+U+rVV10 search for the lowest filling of the orbitals, 2 runs (10 atoms, 12 k-points, spin-polarised, light settings): 17 s to 3.7 min each on 4 vCPUs (Intel Xeon).", "r²SCAN+U+rVV10 relaxation (10 atoms, 36 k-points, spin-polarised, 5 steps): 2.5 min on 4 vCPUs (Intel Xeon).", "r²SCAN+U+rVV10 relaxation (10 atoms, 175 k-points, spin-polarised, 4 steps): 90 s on 16 vCPUs (Intel Xeon).", "r²SCAN+U+rVV10 single point with band energies, 2 runs (10 atoms, 175 k-points, spin-polarised): 14 s (bands at 20 k-points) and 15 s (bands at 54 k-points) on 16 vCPUs (AMD EPYC).", "r²SCAN+U+rVV10 single point with band energies (10 atoms, 36 k-points, bands at 10 k-points, spin-polarised): 79 s on 4 vCPUs (Intel Xeon).", "r²SCAN+U+rVV10+SOC single point with band energies (10 atoms, 36 k-points, bands at 10 k-points): 76 s on 16 vCPUs (Intel Xeon).", "Together these used 2.3 vCPU-hours."]}}